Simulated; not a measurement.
{"formula": "Mg2ZnF6", "space_group": "Pnnm", "property": "band gap under pressure", "method": {"name": "r²SCAN, from cells of slightly less and more volume with the shape and atoms relaxed, at 0 K", "program": "dft", "known_error": "In our tests of r²SCAN on nine mostly stiff crystals without moments, the gap's dE/d ln V was on average 1.0 eV from the measured one and its dE/dP 7 meV per GPa, though a soft crystal's error per GPa can be many times that."}, "notes": ["The remaining notes are on the crystal's structure and ground state.", "The gap of a halide in r²SCAN is typically 25 to 35% too narrow, by our tests."], "values": {"gap_slope_with_pressure_meV_per_GPa": 38.0, "gap_slope_with_log_volume_eV": -2.45, "least_direct_gap_slope_with_log_volume_eV": -3.05, "hydrostatic_bulk_modulus_GPa": 64.4}, "structure": {"cell": {"a": 4.604, "b": 5.205, "c": 8.642}, "sites": [["Mg", "4e", 0, 0, 0.1838], ["Zn", "2c", 0, 0.5, 0], ["F", "4g", 0.2016, 0.1639, 0], ["F", "8h", 0.2352, 0.6731, 0.1721]], "relaxed_in": "r²SCAN", "starting_structure": "a calculated one from the Alexandria database"}, "ground_state": {"method": "r²SCAN", "program": "dft", "energy_above_hull_meV_per_atom": 45, "band_gap_eV": 6.14, "magnetic_order": "none"}, "notes_on_the_results": {"notes": ["With 2% less and more volume (steps of 0.02 in ln V), and the shape and atoms relaxed, the pressure changes by +1.34 and −1.24 GPa, which is a bulk modulus of 64.4 GPa. Each 1% of volume changes a by 0.74%, b by 0.16% and c by 0.10%.", "The r²SCAN gap changes by +49 meV when squeezed and by −49 meV when stretched, so dE/d ln V is −2.45 eV and dE/dP is 38.0 meV per GPa.", "The least direct gap changes by +62 meV when squeezed and by −60 meV when stretched, so its dE/d ln V is −3.05 eV and its dE/dP is 47.4 meV per GPa."]}, "run_times": {"this_property": ["r²SCAN relaxation in a fixed cell, 6 runs (18 atoms, 180 k-points): from 9 s (1 step) to 15 s (4 steps) on 16 vCPUs, summing to 69 s.", "r²SCAN single point with band energies, 2 runs (18 atoms, 48 k-points, bands at 49 k-points): 15 to 16 s each on 4 vCPUs (AMD EPYC).", "r²SCAN single point with band energies (18 atoms, 48 k-points, bands at 55 k-points): 8 s on 16 vCPUs (AMD EPYC).", "Together these used 23 vCPU-minutes."]}}